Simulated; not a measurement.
{"formula": "SrTiO3", "space_group": "Pm-3m", "property": "the optical frequencies, with the atoms that move in each", "method": {"name": "lattice dynamics at Γ, starting from the crystal as relaxed in HSE06", "program": "our DFT code", "run_in": "HSE06", "as_run": ["Our DFT code calculated the vibrations at Γ by perturbation theory in HSE06, for the relaxed crystal."], "in_general": "The harmonic frequencies at the zone centre of the primitive cell are calculated in the ground state's own method and magnetic order, for a metal or an insulator. They leave out the longitudinal shift, anharmonicity and the rest of the zone, so they can't show that a crystal is stable. Against 15 or more crystals' measurements, r²SCAN's and HSE06's highest frequency was typically 2 or 3% off, more if soft. Our DFT code gives the force constants, or VASP the forces on displaced atoms, from which our own scripts take them. The scripts impose the crystal's symmetry and the acoustic sum rule, and find the modes."}, "notes": ["Our DFT code calculated the vibrations at Γ by perturbation theory in HSE06, for the relaxed crystal."], "caution": "Some of these results are doubtful; see the notes after them.", "values": {"lowest_optical_vibration_at_Γ_in_cm⁻¹": -107, "highest_vibration_at_Γ_without_the_longitudinal_shift_in_cm⁻¹": 536}, "structure": {"cell": {"a": 3.895}, "sites": [["Sr", "1a", 0, 0, 0], ["Ti", "1b", 0.5, 0.5, 0.5], ["O", "3c", 0, 0.5, 0.5]], "relaxed_in": "HSE06", "starting_structure": "a measured one from the Crystallography Open Database"}, "notes_on_the_results": {"notes": ["Optical vibrations at Γ in cm⁻¹, each with the element that has the largest share of its kinetic energy: 107i (×3, 66% O), 159 (×3, 48% Sr), 256 (×3, 100% O), 536 (×3, 99% O). In a polar crystal these are the transverse frequencies.", "An imaginary frequency means that in HSE06 the crystal would distort along that vibration. Moving the atoms along the vibration at 107i cm⁻¹ would lower the space group to P4mm, R3m or Amm2, or further, depending on how its components are combined.", "With an imaginary vibration, no element's frequency in step with its copies is given, nor the root mean square of all."], "on_the_method": {"caveats": ["An imaginary frequency means that in HSE06 the crystal would distort along that vibration."]}}, "run_times": {"this_calculation": ["Our DFT code, HSE06 DFPT Γ-point phonons with their ground state (5 atoms, 256 k-points): 4.4 min on 16 vCPUs (Intel Xeon)."]}}